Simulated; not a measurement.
{"formula": "Ca5Ni2Sb", "space_group": "I4/mcm", "property": "Bader charges", "method": {"name": "r²SCAN, with Bader's analysis of the density", "program": "our DFT code", "known_error": "In our tests on over 100 crystals, our DFT code's and VASP's mean charges of an element differed by 0.01 e in the median, and by about 0.3 e at most, in perchlorates, where our DFT code's match a calculation with all the electrons."}, "notes": ["Sites are numbered by element in the order of the structure's list, and are given only where an element's atoms differ by 0.05 e or more.", "A Bader charge is not an oxidation state: in a salt it's usually smaller, and in an alloy it also counts how the atoms share the space.", "Our own script averages the atoms' charges, and gives any maximum of the density on a bond between two like atoms of a non-metal or metalloid to those atoms.", "Electrons between the atoms, as in an electride, count as an atom's unless the density has a maximum there.", "The values leave out spin–orbit coupling."], "structure": {"cell": {"a": 7.636, "c": 14.828}, "sites": [["Ca", "4c", 0, 0, 0], ["Ca", "16l", 0.1755, 0.6755, 0.134], ["Ni", "8h", 0.395, 0.895, 0], ["Sb", "4a", 0, 0, 0.25]], "relaxed_in": "r²SCAN", "starting_structure": "a calculated one, made by putting other elements into a structure from the Materials Project or the Crystallography Open Database and relaxing it with the learned potential PET-OMat"}, "values": {"mean_charges_e": {"Ca": 1.26, "Ni": -1.97, "Sb": -2.34}, "charges_of_unlike_sites_e": {"Ca1": 1.2, "Ca2": 1.27}, "mean_basin_volumes_Å3": {"Ca": 17.0, "Ni": 36.8, "Sb": 57.8}}, "ground_state": {"method": "r²SCAN", "program": "our DFT code", "energy_above_hull_meV_per_atom": 53, "magnetic_order": "none"}, "run_times": {"this_property": ["Our DFT code, r²SCAN single point with Bader charges (16 atoms, 200 k-points): 39 s on 4 vCPUs (Intel Xeon)."]}}